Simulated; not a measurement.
{"formula": "GdGaO3", "space_group": "Pnma", "property": "magnetic ground state among collinear orders", "method": {"name": "r²SCAN", "program": "dft", "known_error": "On compounds whose moments are Gd's in our tests, it told rightly whether a magnet has a net moment or is an antiferromagnet in 74 of 88, and gave a net moment to 14 of the 68 antiferromagnets."}, "notes": ["The moments are spins alone, and a site's is that within a sphere whose radius is about 0.4 of its atom's shortest bond.", "The gap in r²SCAN is typically 20 to 30% too narrow, by our tests."], "caution": "Some of these results are doubtful; see the notes after them.", "values": {"magnetic_order": "antiferromagnetic", "kind_of_order_is_decided_in_this_method": true, "net_moment_μB_per_formula_unit": 0.0, "site_moments_μB": {"Gd": [6.86, -6.86]}, "list_of_orders": [{"order": "the ground state's order (spins opposed in all of the Gd–Gd pairs at 3.73 Å, all at 3.87 Å, all at 3.96 Å and none at 5.10 Å)", "energy_meV_per_magnetic_atom": -1.8}, {"order": "spins opposed in all of the Gd–Gd pairs at 3.73 Å, half at 3.87 Å, all at 3.96 Å and half at 5.10 Å", "energy_meV_per_magnetic_atom": -1.5}, {"order": "spins opposed in all of the Gd–Gd pairs at 3.73 Å, none at 3.87 Å, all at 3.96 Å and all at 5.10 Å", "energy_meV_per_magnetic_atom": -1.2}, {"order": "spins opposed in half of the Gd–Gd pairs at 3.73 Å, all at 3.87 Å, half at 3.96 Å and half at 5.10 Å", "energy_meV_per_magnetic_atom": -1.1}, {"order": "parallel spins", "energy_meV_per_magnetic_atom": 0}]}, "structure": {"cell": {"a": 5.539, "b": 7.613, "c": 5.322}, "sites": [["Gd", "4c", 0.0604, 0.25, 0.4845], ["Ga", "4a", 0, 0, 0], ["O", "4c", 0.4715, 0.25, 0.5965], ["O", "8d", 0.2009, 0.5502, 0.7005]], "relaxed_in": "r²SCAN", "starting_structure": "a calculated one from the Materials Project"}, "ground_state": {"method": "r²SCAN", "program": "dft", "energy_above_hull_meV_per_atom": 24}, "notes_on_the_results": {"notes": ["By their coarse meshes of k-points, the list's energies can be several meV off.", "Learned potentials relaxed some other structures of this formula and put them higher, and DFT didn't calculate them, so one may still be lower.", "Spins are opposed in all of the Gd–Gd pairs at 3.73 Å and in all at 3.87 Å. The spins form alternating (110) layers, 2.2 Å apart. The pairs that O bridges at over 140° are Gd–O–Gd at 5.10 Å (158°), all parallel.", "This is the lowest state found from 14 collinear starts. The list's distances and energies, per Gd, are from rougher runs with fewer k-points, on the structure relaxed from parallel spins. With the full k-points, and relaxed only where that promised a gain, this state lies 1.8 meV per Gd below parallel spins. The list leaves out further states, from −1.1 up."]}}